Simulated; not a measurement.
{"formula": "TaV5Pt2", "space_group": "P-4m2", "property": "altermagnetism and spin splitting", "method": {"name": "r²SCAN", "program": "The DFT code and BoltzTraP2 26.3.1", "known_error": "Its classing of a given order agreed with a second analysis for all 137 antiferromagnets in our tests, and r²SCAN overstated the largest splitting by 40% in the one metal that we set against photoemission (Yang et al., arXiv:2405.12575)."}, "notes": ["The remaining notes are on the crystal's structure and ground state.", "r²SCAN can give a metal moments that are too large, or that the real one lacks, and can choose the wrong order."], "structure": {"cell": {"a": 4.854, "c": 4.917}, "sites": [["Ta", "1a", 0, 0, 0], ["V", "1d", 0, 0, 0.5], ["V", "4k", 0.2489, 0.5, 0.2565], ["Pt", "2g", 0, 0.5, 0.7475]], "relaxed_in": "r²SCAN", "starting_structure": "a calculated one from the Open Quantum Materials Database"}, "values": {"is_altermagnet": true, "largest_spin_moment_within_a_sphere_μB": 0.92, "wave_type": "d", "mean_splitting_in_the_top_1_eV_of_filled_states_eV": 0.015, "mean_splitting_in_the_bottom_1_eV_of_empty_states_eV": 0.033, "largest_splitting_in_those_filled_states_eV": 0.107, "largest_spin_polarisation_of_a_current_percent": 6, "is_clearly_below_other_sorts_of_order": null, "best_other_order_less_best_altermagnet_meV_per_magnetic_atom": 18}, "ground_state": {"method": "r²SCAN", "program": "dft", "energy_above_hull_meV_per_atom": 10, "magnetic_order": "antiferromagnetic"}, "notes_on_the_results": {"notes": ["In the calculated order, spins are opposed in all of the V2–V2 pairs at 2.42 Å and in all at 2.44 Å. An element's sites are numbered as they come in the structure. The real crystal's pattern can be another.", "It is an altermagnet, of d-wave type. No translation or inversion takes one spin's atoms to the other's, but a twofold rotation does. So the two spins' bands are split, with a sign that changes across two surfaces through Γ. Of the orders that were searched, the best that isn't an altermagnet lies 33 meV per magnetic atom higher. That compares the best order of each sort on the structure and k-points of the search's rougher runs, and so leaves out what each gains by relaxing. An order that alternates from cell to cell is no altermagnet. For each of the 5 distinct ways to double the cell, the one that is most like this order was also run, with no atom moved from this order's own relaxed structure. The lowest of those, which alternates across the (001) planes, lies 18 meV per magnetic atom higher. Of the others, 2 couldn't be compared, since they turned into an altermagnet as the electrons converged. One more start in a doubled cell had only some of the spins alternate. Its cell and atoms were relaxed, after which its last run ends as an altermagnet, and isn't counted. The energy that is given for the best other order counts the lowest of the doubled cells too.", "The splittings leave out spin–orbit coupling, and are between each band and the same band of the other spin at its k-point. A mean splitting is over a mesh of 1,009 k-points that is skewed to keep off the planes where symmetry allows no splitting. The largest splitting found in the top 1 eV of the filled states is 0.11 eV, between −0.74 and −0.63 eV from the Fermi level, at a point near k = (0.36, 0.36, 0.33). Bands are paired in order of energy, which understates a splitting where they cross. By BoltzTraP2, at 300 K and with one relaxation time for both spins, a current is polarised by up to 6%, one way roughly along [2 2 3] and the other way roughly along [2 2 −3]. Here k is in the reciprocal axes of the conventional cell."]}, "run_times": {"this_property": ["r²SCAN single point with band energies (8 atoms, 700 k-points, bands at 504 k-points, spin-polarised): 50 s on 16 vCPUs (AMD EPYC).", "BoltzTraP2, band interpolation and Boltzmann transport for one spin (8 atoms, 6 bands, 477 irreducible k-points): 3 s on 16 vCPUs (AMD EPYC).", "r²SCAN single point, 7 runs (spin-polarised): from 22 s (8 atoms, 432 k-points) to 3.5 min (16 atoms, 6×6×6 k-mesh) on 16 vCPUs (AMD EPYC), summing to 9.5 min.", "r²SCAN relaxation, with its SCF unconverged (16 atoms, 192 k-points, spin-polarised, 1 step): 18 min on 16 vCPUs (Intel Xeon).", "r²SCAN relaxation (16 atoms, 192 k-points, spin-polarised, 3 steps): 16 min on 32 vCPUs (Intel Xeon).", "r²SCAN single point (16 atoms, 216 k-points, spin-polarised): 2.4 min on 4 vCPUs (Intel Xeon).", "Together these used 16 vCPU-hours."]}}